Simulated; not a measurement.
{"formula": "Sr7CaMnFe7O24", "space_group": "R3m", "property": "band gap", "method": {"name": "HSE06, without phonons or spin–orbit coupling", "program": "dft", "known_error": "In our tests HSE06 and r²SCAN disagreed on which magnets are half-metals, as on Co₂MnSi and Co₂FeSi, and we have no test of one spin's gap against measurement."}, "notes": ["HSE06 exaggerates a metal's splitting of the spins, and can make a half-metal of one that really has no such gap, or no moments.", "The calculation keeps the crystal's symmetry, so it could miss a gap that needs orbitals or charges to order, or atoms to pair.", "The remaining notes are on the crystal's structure and ground state.", "r²SCAN+U can choose the wrong magnetic order, or give one to a crystal that really has none."], "caution": "The crystal's structure or ground state is in some doubt; see the notes after the results.", "structure": {"cell": {"a": 10.853, "c": 13.292}, "sites": [["Sr", "3a", 0, 0, 0], ["Sr", "9b", 0.1663, 0.8337, 0.3326], ["Sr", "9b", 0.1671, 0.8329, 0.833], ["Ca", "3a", 0, 0, 0.4971], ["Mn", "3a", 0, 0, 0.2501], ["Fe", "3a", 0, 0, 0.7486], ["Fe", "9b", 0.1661, 0.8339, 0.5826], ["Fe", "9b", 0.1671, 0.8329, 0.083], ["O", "9b", 0.0833, 0.9167, 0.167], ["O", "9b", 0.0827, 0.9173, 0.6645], ["O", "9b", 0.2496, 0.7504, 0.4992], ["O", "9b", 0.2513, 0.7487, 0.0012], ["O", "18c", 0.0015, 0.2483, 0.5003], ["O", "18c", 0.0834, 0.4152, 0.6653]], "relaxed_in": "r²SCAN+U (U = 1.7 eV on Mn and 2.5 eV on Fe)", "starting_structure": "a calculated one from the Materials Project"}, "values": {"band_gap_eV": 0.0, "gap_of_one_spin_eV": 1.75, "sizes_of_the_largest_moments_within_atomic_spheres_μB": {"Fe": 3.61, "Mn": 2.86}}, "ground_state": {"method": "r²SCAN+U", "program": "dft", "energy_above_hull_meV_per_atom": 13, "band_gap_eV": 0.0, "magnetic_order": "ferromagnetic"}, "notes_on_the_results": {"notes": ["It is a half-metal in HSE06: the minority spin has a gap of 1.75 eV, with the Fermi level about 0.6 eV above the gap's lower edge.", "In r²SCAN+U it is a half-metal too.", "The remaining notes are on the crystal's structure and ground state.", "The Fe ions lie on a symmetry axis and, by a rough count from the net moment, may have their d level partly filled, and no run started from a Jahn–Teller distortion that alternates from ion to ion. So r²SCAN+U could have missed a gap that needs such a distortion, or an order of the orbitals or charges.", "The crystal comes out as a metal with its U, which suits insulators: a U favours moments, and an order of charges or orbitals that would open a gap can be missed."]}, "run_times": {"this_property": ["HSE06 single point with band energies, 2 runs (40 atoms, 32 k-points, bands at 4 k-points, spin-polarised): 2.7 to 4.0 min each on 32 vCPUs.", "PBEsol+U single point, 6 runs (40 atoms, 2×2×2 k-mesh, spin-polarised): 17 to 53 s each on 4 vCPUs (AMD EPYC), summing to 3.8 min.", "PBEsol+U search for the lowest filling of the orbitals (40 atoms, 2×2×2 k-mesh, spin-polarised, light settings): 3.8 min on 16 vCPUs (AMD EPYC).", "Together these used 4.9 vCPU-hours."]}}